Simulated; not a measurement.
{"formula": "CeAcPa2O8", "space_group": "I-4m2", "property": "relaxed structure and formation energy", "method": {"name": "r²SCAN", "program": "dft", "known_error": "On compounds of Pa to Cm in our tests, with or without rVV10, it missed over 50 measured formation enthalpies by 0.07 to 0.08 eV per atom and 147 volumes by 2.2% on average."}, "notes": ["A learned potential took the relaxation's first steps, and DFT finished it. No distortion of lower symmetry was looked for, except any that an order of spins or orbitals brings, so the crystal may be unstable against one.", "The values with spin–orbit coupling rest on a further run, with no atom moved and the spins started along c. All the others leave it out. With Pa to Cm we haven't tested the coupling's effect on the formation energy against measurement, and it can differ much between functionals and between programs.", "The hull is built from a list of measured and predicted phases of these elements, in the same method. Most of those were relaxed by a learned potential and then loosely by DFT, which in a few left the potential's cell as it was.", "In our tests the cohesive energies of Th to Cm missed by up to 1 eV per atom.", "A label such as Pa1 counts that element's sites, in the structure's order.", "The formation energy is relative to fcc Ce, fcc Ac, tetragonal Pa and O₂ molecules.", "Our list of phases has no other structure of this formula, so none was compared.", "Few compounds of Pa have been made, so a missing competing phase is likelier than usual.", "r²SCAN leaves the 4f electron of trivalent Ce at the Fermi level, which can make an insulator a metal. A partly filled 4f shell has several states in r²SCAN, and a calculation can end in one that is up to 0.1 eV per atom above the lowest.", "Actinium and protactinium have no stable isotopes, so this crystal is radioactive.", "Beside the open 4f shell of trivalent Ce, Eu or Yb, the gap in r²SCAN usually opens at the 4f levels, and was 4 to 8 times too narrow in our tests on five oxides.", "r²SCAN can choose the wrong magnetic order, or give one to a crystal that really has none.", "The moment on Ce is the spin alone, without the orbital moment, which opposes the spin and is usually larger."], "structure": {"cell": {"a": 5.593, "c": 10.941}, "sites": [["Ce", "2a", 0, 0, 0], ["Ac", "2c", 0, 0.5, 0.25], ["Pa", "2b", 0, 0, 0.5], ["Pa", "2d", 0, 0.5, 0.75], ["O", "16j", 0.225, 0.2553, 0.6228]], "relaxed_in": "r²SCAN", "before_relaxation": {"source": "a calculated one from the Alexandria database", "space_group": "I-4m2", "cell": {"a": 5.596, "c": 10.994}, "sites": [["Ce", "2a", 0, 0, 0], ["Ac", "2c", 0, 0.5, 0.25], ["Pa", "2b", 0, 0, 0.5], ["Pa", "2d", 0, 0.5, 0.75], ["O", "16j", 0.2275, 0.2564, 0.6219]]}}, "values": {"formation_energy_eV_per_atom": -3.907, "energy_above_hull_meV_per_atom": 48, "cohesive_energy_eV_per_atom": 7.49, "band_gap_eV": 0.11, "gap_is_direct": false, "least_direct_gap_eV": 0.16, "density_g_per_cm3": 9.29, "volume_Å3_per_atom": 14.26, "magnetic_order": "ferromagnetic", "kind_of_order_is_decided_in_this_method": true, "net_moment_μB_per_formula_unit": 1.0, "formation_energy_with_spin_orbit_eV_per_atom": -3.919, "band_gap_with_spin_orbit_eV": 0.08, "dimensions_of_bonding": 3, "is_polar": false, "nearest_neighbours_Å": {"Pa–O": 2.32, "Ce–O": 2.46, "Ac–O": 2.52}, "neighbours": {"Ce": "8 O at 2.46 Å [CeO₈ cube]", "Ac": "8 O at 2.52 Å [AcO₈ cube]", "Pa1": "8 O at 2.33 Å [PaO₈ cube]", "Pa2": "8 O at 2.32 Å [PaO₈ cube]", "O": "2 Pa at 2.32 and 2.33 Å, 1 Ce at 2.46 Å and 1 Ac at 2.52 Å"}, "shortest_distances_of_other_pairs_Å": {"Ce–Ac": 3.91, "Ce–Pa": 3.91, "Ac–Pa": 3.91, "Pa–Pa": 3.91}, "lowest_mixture_of_other_formulas": [{"formula": "AcPaO4", "space_group": "R-3m", "share_of_atoms": 0.5, "formation_energy_eV_per_atom": -3.942, "structure_is_from": "Alexandria"}, {"formula": "CePaO4", "space_group": "R-3m", "share_of_atoms": 0.5, "formation_energy_eV_per_atom": -3.968, "structure_is_from": "Alexandria"}], "energy_above_that_mixture_meV_per_atom": 48}, "notes_on_the_results": {"notes": ["Through its 8 O, Ce shares edges with 4 Ac and 8 Pa. Through its 8 O, Ac shares edges with 4 Ce and 8 Pa. Through its 8 O, each Pa shares edges with 4 Ce, 4 Ac and 4 Pa.", "A distortion to a lower symmetry strains the crystal by up to 0.5% and shifts atoms by up to 0.04 Å, which is averaged out in the structure that is given. Before that averaging, Ce has 8 O (4 at 2.44 and 4 at 2.48 Å).", "The band gap is indirect, from a point near k = (0.21, 0.21, 1) to the zone-boundary point k = (0.5, 0, 0.5). Both edges of the gap belong to the majority spin. The least direct gap within one spin lies at a point near k = (0.41, 0.07, 0.01). Here k is in the reciprocal axes of the conventional cell.", "Spin–orbit coupling changes the gap by at most a third, and on average narrows the direct gaps by under a third of the least one, so the bands are taken not to be inverted by it."]}, "run_times": {"relaxation_and_ground_state": ["The learned potential PET-MAD, first guess at the structure, which DFT may not use (12 atoms): 12 s on 4 vCPUs (AMD EPYC).", "r²SCAN single point, 10 runs: from 44 s (12 atoms, 147 k-points, light settings) to 6.3 min (24 atoms, 64 k-points, spin-polarised, light settings) on 4 vCPUs (Intel Xeon), summing to 24 min.", "r²SCAN single point, 10 runs (spin-polarised): from 50 s (24 atoms, 64 k-points, light settings) to 4.4 min (24 atoms, 300 k-points) on 16 vCPUs (Intel Xeon), summing to 20 min.", "r²SCAN relaxation, 4 runs (spin-polarised): from 1.8 min (12 atoms, 147 k-points, 7 steps) to 7.5 min (24 atoms, 60 k-points, 11 steps) on 16 vCPUs, summing to 15 min.", "r²SCAN single point with band energies, 3 runs (12 atoms, 245 k-points, spin-polarised): from 43 s (bands at 17 k-points) to 1.7 min (bands at 31 k-points) on 16 vCPUs, summing to 4.0 min.", "r²SCAN single point with band energies (12 atoms, 75 k-points, bands at 17 k-points, spin-polarised): 88 s on 4 vCPUs (AMD EPYC).", "r²SCAN+SOC single point with band energies, 2 runs (12 atoms, 75 k-points): 4.5 min (bands at 17 k-points) and 10 min (with a search for the band edges over many further k-points) on 16 vCPUs (Intel Xeon).", "Together these used 16 vCPU-hours."]}}